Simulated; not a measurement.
{"formula": "As4S3", "space_group": "Pnma", "property": "relaxed structure and ground state", "method": {"name": "vdW-DF3-opt2", "program": "VASP 6.6.1", "in_general": "The crystal is relaxed with density functional theory in VASP, a plane-wave PAW code, using vdW-DF3-opt2, a nonlocal van der Waals functional, with spin. DFT starts from a learned potential's guess (PET-MAD or PET-OMat) where that lies near the starting structure, and from the starting structure too where the guess goes far. A few collinear magnetic orders are tried wherever a moment survives, and the relaxation keeps the starting symmetry unless such an order lowers it. All this is at 0 K, for perfectly ordered crystals, without zero-point energy, spin–orbit coupling or a Hubbard U. VASP gives the energies, forces and stresses, and our own optimiser moves the atoms and the cell, with the stress corrected for the finite cutoff.", "caveats": ["Another known form has the same space group, so a measurement may be of that."]}, "structure": {"cell": {"a": 8.979, "b": 7.927, "c": 10.142}, "sites": [["As", "4c", 0.0314, 0.25, 0.0736], ["As", "4c", 0.1576, 0.25, 0.5608], ["As", "8d", 0.1416, 0.5904, 0.7767], ["S", "4c", 0.4036, 0.25, 0.6159], ["S", "8d", 0.1666, 0.0352, 0.412]], "relaxed_in": "vdW-DF3-opt2", "starting_structure": "a measured one from the Crystallography Open Database", "before_relaxation": {"space_group": "Pnma", "cell": {"a": 9.12, "b": 7.99, "c": 10.1}, "sites": [["As", "4c", 0.0188, 0.25, 0.0697], ["As", "4c", 0.1575, 0.25, 0.5587], ["As", "8d", 0.1466, 0.5966, 0.7838], ["S", "4c", 0.3921, 0.25, 0.617], ["S", "8d", 0.1674, 0.0402, 0.4149]]}}, "values": {"volume_Å3_per_atom": 25.78, "density_g_per_cm3": 3.64, "formation_energy_eV_per_atom": -0.102, "band_gap_eV": 1.72, "least_direct_gap_eV": 1.72, "magnetic_order": "none"}, "measured": ["Measured at an unlisted temperature: a = 9.120 Å, b = 7.990 Å and c = 10.100 Å (Journal of the Chemical Society A: Inorganic, Physical, Theoretical, page 1800, 1970; COD 9012835). The relaxed volume is 1.9% smaller. In the measured cell, the relaxed fractional coordinates put every atom within 0.13 Å of its measured place. One As atom's 2 nearest As in the measured crystal lie at a mean of 2.45 Å, and in the relaxed one the same atoms lie at a mean of 2.52 Å. One As atom's 3 nearest S in the measured crystal lie at a mean of 2.22 Å, and in the relaxed one the same atoms lie at a mean of 2.28 Å. Either the calculation or the measurement may be at fault, since published coordinates are often much less sure than the cell."], "notes_on_the_results": {"notes": ["Relaxed As₄S₃: space group Pnma, 28 atoms in the primitive cell, 25.78 Å³ per atom, 3.64 g/cm³", "Neighbours: As1 has 1 S at 2.24 Å and 2 As at 2.51 Å. As2 has 3 S at 2.28 Å [AsS₃ trigonal pyramid]. As3 has 1 S at 2.25 Å and 2 As at 2.51 and 2.53 Å. S1 has 2 As at 2.24 and 2.28 Å (107° apart). S2 has 2 As at 2.25 and 2.28 Å (107° apart).", "The strongest bonds, judged by their lengths, form separate As₄S₃ groups, and the shortest contact between those is As–S at 3.39 Å.", "DFT ends in this structure both from the starting structure and from a learned potential's guess.", "Formation energy: −0.102 eV per atom, from grey As (space group R-3m) and orthorhombic S₈ (space group Fddd).", "Magnetism: no moments survive from a start with parallel spins.", "Band gap (vdW-DF3-opt2): 1.72 eV, direct, at Γ."]}, "run_times": {"this_calculation": ["VASP, vdW-DF3-opt2 single point, 2 runs (28 atoms, 8 k-points, spin-polarised, light settings): 2.2 to 4.9 min each on 32 vCPUs (AMD EPYC).", "The learned potential PET-OMat, finite-difference Hessian to precondition DFT's relaxation, 4 runs (28 atoms): 10 to 12 s each on 4 vCPUs (AMD EPYC), summing to 45 s.", "VASP, vdW-DF3-opt2 relaxation, 4 runs (28 atoms): from 4.2 min (8 k-points, 3 steps) to 15 min (8 k-points, 10 steps) on 32 vCPUs (AMD EPYC), summing to 35 min.", "VASP, vdW-DF3-opt2 single point with band energies (28 atoms, 3×3×3 k-mesh, bands at 58 k-points): 8.1 min on 32 vCPUs (AMD EPYC).", "Together these used 27 vCPU-hours."]}}